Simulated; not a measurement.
{"formula": "Ca9Bi3N2", "space_group": "P-3m1", "property": "optical response and colour of a metal", "method": {"name": "r²SCAN+rVV10", "program": "dft", "known_error": "In our tests on 21 metals, its reflectance near 633 nm missed the measured one by 4 percentage points in the median, but by 19 to 28 in copper, TiN and AuAl₂, and in an earlier test by 38 in VN."}, "notes": ["The spectrum is that of independent particles, without local fields or spin–orbit coupling. The free electrons' damping isn't calculated, but taken as 0.1 eV. The transitions between bands are smeared by 0.1 eV, and their lifetimes, which would smooth peaks and dips, are left out.", "A reflectance is a flat surface's at normal incidence, and the colour is that of its mirror reflection in daylight. They and ε are means over polarisations. The film is free-standing and has that mean ε, and the sunlight is AM1.5G. The sphere is far smaller than the wavelength, and a value for a range is a mean over photon energy. The dip is the lowest clear local minimum from 390 to 750 nm, and its place is only rough.", "The lowest plasmon is taken as the first energy at which ε₁ rises through zero with an ε₂ under 2, or under 5 if that zero is sharp. The strongest peak of energy loss can lie far higher. Over 8 eV ε₁ often grazes zero, so the plasmon can be many eV wide, and another zero could have counted. Its energy hasn't been tested against measurement."], "structure": {"cell": {"a": 6.964, "c": 8.534}, "sites": [["Ca", "3e", 0.5, 0, 0], ["Ca", "6i", 0.1731, 0.8269, 0.3241], ["Bi", "1a", 0, 0, 0], ["Bi", "2d", "1/3", "2/3", 0.6644], ["N", "2d", "1/3", "2/3", 0.1666]], "relaxed_in": "r²SCAN+rVV10", "starting_structure": "a calculated one from the Alexandria database"}, "values": {"unscreened_plasma_energy_of_free_electrons_eV": 2.13, "least_unscreened_plasma_energy_over_polarisations_eV": 1.94, "polarisation_of_plasmon_and_onset": "across c", "lowest_plasmon_eV": 12.17, "interband_onset_eV": null, "reflectance_percent": {"450 nm": 37, "550 nm": 23, "633 nm": 22, "650 nm": 28}, "permittivity_at_633_nm": {"ε1": 2.9, "ε2": 4.3}, "dip_in_reflectance": {"wavelength_nm": 610, "reflectance_percent": 17}, "interband_ε2": {"0.5 eV": 20, "0.75 eV": 5.9, "1 eV": 1.7, "1.25 eV": 3.3, "1.5 eV": 7.0, "2 eV": 3.3, "3 eV": 11, "5 eV": 8.0}, "colour_CIELAB": {"L*": 55, "a*": 0, "b*": -19, "C*": 19}, "sunlight_absorbed_by_an_opaque_piece_percent": 68, "daylight_through_a_10_nm_film_percent": 70, "width_of_hyperbolic_range_eV": 0.0, "absorption_of_a_small_sphere_in_water_um2_per_um3": {"400 to 700 nm": 8.2, "700 to 1350 nm": 5.8}, "mean_interband_ε2_from_800_to_2500_nm": 5.8}, "ground_state": {"method": "r²SCAN+rVV10", "program": "dft", "energy_above_hull_meV_per_atom": 33, "magnetic_order": "none"}, "notes_on_the_results": {"notes": ["The free electrons' plasma energy is 2.13 eV (2.2 across c and 1.9 along c). The plasmon is given for light polarised across c, where the crystal conducts best. That polarisation's ε₁ first rises through zero at 0.93 eV, but with an ε₂ of 3.2 that is too damped to count as a plasmon. With such a loss a zero counts only if its width is under a fifth of its energy, and this one's width is 0.23 eV, which depends on the assumed damping. The lowest zero that is sharp, or has little loss, is the plasmon at 12.17 eV.", "Up to 8 eV, the mean ε₂ of the transitions between bands has local peaks of 8.5 at 1.7 eV, 14 at 3.8 eV and 3.4 at 7.6 eV. For light polarised across c, the ε₂ of the transitions between bands is already over 1 at 0.3 eV, the lowest energy that is looked at, so no onset is given. A clear window, in which it stays under 1 just above the plasmon, is looked for only where the plasmon lies under 5 eV.", "Between 0.5 and 5 eV, a small sphere of it in water absorbs with its most prominent peak at 0.86 eV, where its cross-section for each volume is 18 μm² per μm³ and ε is −1.3 + 4.0i for the polarisation that absorbs most. By 5 eV that cross-section has risen further, to 67. The sphere's plasmon needs ε₁ near −3.5 and a small ε₂.", "From 4.00 eV to 4.15 eV, ε₁ is negative for one polarisation and positive for another. But to count as hyperbolic it has to be larger in size than ε₂ in both, and no such range is 0.05 eV wide. Within that stretch it comes nearest at 4.08 eV, where ε is 0.41 + 9.8i across c and −0.38 + 11i along c."]}, "run_times": {"this_property": ["r²SCAN+rVV10 single point with independent-particle optics (14 atoms, 240 k-points, 218 bands, k·p interpolation between the k-points): 59 s on 16 vCPUs (AMD EPYC)."]}}